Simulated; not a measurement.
{"formula": "Y2Te", "space_group": "C2/m", "property": "plasma frequency and Fermi velocity", "method": {"name": "r²SCAN+rVV10", "program": "The DFT code and BoltzTraP2 26.3.1", "known_error": "In our tests on 28 metals, its plasma frequencies missed the measured ones by 13% in the median and were mostly too high, most of all in the magnets Fe and FeSn, at 1.7 and 2.6 times the measured."}, "notes": ["BoltzTraP2 interpolated the bands from 198 irreducible k-points. The sums over the Fermi surface are at 300 K, without spin–orbit coupling. The plasma frequency is Drude's, unscreened. All electrons are taken to have one mean free path λ, which isn't calculated. Correlations that make electrons heavier are left out.", "These are the figures of the magnetic order that is given, and can change much with that order.", "The remaining notes are on the crystal's structure and ground state.", "r²SCAN+rVV10 can give a metal moments that are too large, or that the real one lacks, and can choose the wrong order."], "caution": "The crystal's structure or ground state is in some doubt; see the notes after the results.", "structure": {"cell": {"a": 14.874, "b": 3.969, "c": 6.361, "beta": 111.37}, "sites": [["Y", "4i", 0.0048, 0, 0.2579], ["Y", "4i", 0.3107, 0, 0.3341], ["Te", "4i", 0.3593, 0, 0.8843]], "relaxed_in": "r²SCAN+rVV10", "starting_structure": "a calculated one from the Alexandria database"}, "values": {"plasma_frequency_eV": 1.39, "rms_fermi_velocity_1e5_m_per_s": 1.85, "resistivity_times_mean_free_path_1e-16_ohm_m2": 55.2, "lowest_plasma_frequency_eV": 1.03, "highest_plasma_frequency_eV": 1.83, "resistivity_times_mean_free_path_along_best_axis_1e-16_ohm_m2": 38.5, "resistivity_times_mean_free_path_along_worst_axis_1e-16_ohm_m2": 77.0}, "ground_state": {"method": "r²SCAN+rVV10", "program": "dft", "energy_above_hull_meV_per_atom": 41, "magnetic_order": "antiferromagnetic"}, "notes_on_the_results": {"notes": ["The plasma frequency is 1.83 eV along b, 1.17 at 6° from c and 1.03 at 6° from the normal to the bc plane, with a root mean square of 1.39. On their own k-mesh, these sums have 0.63 states per eV and atom at the Fermi level.", "The resistivity times λ is 38.5 × 10⁻¹⁶ Ω m² along b, 64.7 at 16° from c and 77.0 at 16° from the normal to the bc plane, with a harmonic mean of 55.2.", "The remaining notes are on the crystal's structure and ground state.", "Another structure of this formula, one built by analogy with a form of Dy₂Te, in space group Pnma, lies 40 meV per atom below the crystal."]}, "run_times": {"this_property": ["r²SCAN+rVV10 single point with band energies, 3 runs (12 atoms, 320 k-points, spin-polarised): from 47 s (bands at 64 k-points) to 93 s (bands at 320 k-points) on 16 vCPUs (Intel Xeon), summing to 3.4 min.", "BoltzTraP2, band interpolation and Boltzmann transport, 2 runs (12 atoms, 12 bands): 3 s (198 irreducible k-points) and 4 s (64 irreducible k-points) on 4 vCPUs (AMD EPYC).", "Together these used 55 vCPU-minutes."]}}